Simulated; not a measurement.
{"formula": "Pd2CuIn3", "space_group": "P4/mmm", "property": "relaxed structure and formation energy", "method": {"name": "r²SCAN", "program": "dft", "known_error": "On alloys and other crystals with few anions or none in our tests, it missed measured formation enthalpies by 0.05 eV per atom and volumes by 1.5% on average. Its competing phases and elements may have used any of our builds. Put on one zero, their energies agreed within 0.13 meV per atom in nine of ten, but about one magnetic run in fifty ended in another state."}, "notes": ["A learned potential took the relaxation's first steps, and DFT finished it. No distortion of lower symmetry was looked for, except any that an order of spins or orbitals brings, so the crystal may be unstable against one.", "The hull is built from a list of measured and predicted phases of these elements, in the same method. Most of those were relaxed by a learned potential and then loosely by DFT, which in a few left the potential's cell as it was.", "In our tests the cohesive energies of 22 transition metals missed by 0.4 eV per atom on average, and a compound carries its elements' errors in proportion.", "The states at the Fermi level are averaged over about 0.1 eV.", "A label such as In1 counts that element's sites, in the structure's order.", "The formation energy is relative to fcc Pd (ferromagnetic in r²SCAN, unlike the real metal; the moments lower that metal by about 10 meV per Pd atom), fcc Cu and tetragonal In.", "Our list of phases has no other structure of this formula, so none was compared."], "values": {"formation_energy_eV_per_atom": -0.353, "energy_above_hull_meV_per_atom": 110, "cohesive_energy_eV_per_atom": 3.57, "band_gap_eV": 0.0, "states_at_fermi_level_per_eV_per_atom": 0.31, "unenhanced_sommerfeld_coefficient_mJ_per_K2_per_mol_of_atoms": 0.73, "density_g_per_cm3": 9.98, "volume_Å3_per_atom": 17.22, "magnetic_order": "none", "dimensions_of_bonding": 3, "is_polar": false, "nearest_neighbours_Å": {"Cu–In": 2.8, "Pd–In": 2.82}, "neighbours": {"Pd": "8 In (4 at 2.82 and 4 at 2.84 Å), 1 Cu at 3.09 Å and 5 Pd (1 at 3.21 and 4 at 3.32 Å)", "Cu": "8 In at 2.80 Å and 2 Pd at 3.09 Å", "In1": "8 Pd at 2.84 Å and 6 In (2 at 3.16 and 4 at 3.32 Å)", "In2": "4 Cu at 2.80 Å, 4 Pd at 2.82 Å and 6 In (1 at 3.06, 1 at 3.16 and 4 at 3.32 Å)"}, "shortest_distances_of_other_pairs_Å": {"Cu–Cu": 3.32}, "lowest_mixture_of_other_formulas": [{"formula": "Pd2In3", "space_group": "P-3m1", "share_of_atoms": 0.833, "formation_energy_eV_per_atom": -0.556, "structure_is_from": "the Materials Project"}, {"formula": "Cu", "share_of_atoms": 0.167}], "energy_above_that_mixture_meV_per_atom": 110}, "structure": {"cell": {"a": 3.316, "c": 9.392}, "sites": [["Pd", "2g", 0, 0, 0.3293], ["Cu", "1a", 0, 0, 0], ["In", "1d", 0.5, 0.5, 0.5], ["In", "2h", 0.5, 0.5, 0.1631]], "relaxed_in": "r²SCAN", "before_relaxation": {"source": "a calculated one from the Alexandria database", "space_group": "P4/mmm", "cell": {"a": 3.319, "c": 9.756}, "sites": [["Pd", "2g", 0, 0, 0.3293], ["Cu", "1a", 0, 0, 0], ["In", "1d", 0.5, 0.5, 0.5], ["In", "2h", 0.5, 0.5, 0.1649]]}}, "notes_on_the_results": {"notes": ["No lower state came from starting with parallel spins."]}, "run_times": {"relaxation_and_ground_state": ["The learned potential PET-MAD, first guess at the structure, which DFT may not use (6 atoms): 17 s on 4 vCPUs (AMD EPYC).", "r²SCAN single point, 5 runs (6 atoms): from 8 s (100 k-points, spin-polarised) to 14 s (324 k-points, spin-polarised, light settings) on 4 vCPUs (Intel Xeon), summing to 57 s.", "r²SCAN relaxation (6 atoms, 384 k-points, 5 steps): 19 s on 4 vCPUs (Intel Xeon).", "r²SCAN relaxation (6 atoms, 864 k-points, 5 steps): 8 s on 16 vCPUs (AMD EPYC).", "r²SCAN single point with band energies (6 atoms, 432 k-points, bands at 205 k-points): 28 s on 4 vCPUs (Intel Xeon).", "Together these used 10 vCPU-minutes."]}}